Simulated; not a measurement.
{"formula": "MgZnSeS", "space_group": "P3m1", "property": "Seebeck coefficient against doping and temperature", "of": {"carriers": "holes"}, "method": {"name": "Boltzmann equation at a constant relaxation time, on HSE06's bands with spin–orbit coupling, as our own script fitted them to its levels and r²SCAN's", "program": "The DFT code and BoltzTraP2 26.3.1", "known_error": "In our only tests with gaps over 1 eV in r²SCAN, on three oxides and TiCoSb, whose gaps reach 2.2 eV, it fell short of all 14 measured coefficients, typically by a third."}, "notes": ["BoltzTraP2 interpolated the bands from 108 k-points that symmetry leaves distinct, and misses further points near the edges by about 1 meV.", "Each mass is that of one parabolic band with as many holes and the same conductivity or Seebeck coefficient.", "The values without an axis are for grains of all orientations side by side.", "While one sign of carrier conducts, the coefficient depends on how the relaxation time changes with energy, and not on its length. The second set of values has scattering in proportion to the density of states, which in doped crystals missed measurements by more, nearly always falling short, and sometimes had the wrong sign.", "Doping only moves the Fermi level in the static crystal's bands, which is crude at 10²¹ per cm³. Phonon drag and polarons are left out, and whether the crystal can be so doped or so heated isn't calculated.", "The remaining notes are on the crystal's structure and ground state.", "The gap in r²SCAN is typically 20 to 30% too narrow, by our tests."], "structure": {"cell": {"a": 3.995, "c": 6.586}, "sites": [["Mg", "1a", 0, 0, 0], ["Zn", "1b", "1/3", "2/3", 0.4793], ["Se", "1b", "1/3", "2/3", 0.8512], ["S", "1a", 0, 0, 0.3727]], "relaxed_in": "r²SCAN", "starting_structure": "a calculated one from the Open Quantum Materials Database"}, "values": {"net_doping_per_cm3": [1e+18, 1e+19, 1e+20, 1e+21], "seebeck_coefficient_microvolt_per_K": {"300 K": [501, 307, 144, 57], "600 K": [627, 430, 245, 108], "900 K": [703, 505, 313, 151]}, "seebeck_coefficient_with_scattering_by_density_of_states_microvolt_per_K": {"300 K": [419, 227, 70, 29], "600 K": [535, 339, 158, 57], "900 K": [610, 412, 223, 87]}, "seebeck_coefficient_by_axis_microvolt_per_K": {"a": {"300 K": [500, 306, 143, 57], "600 K": [626, 429, 244, 107], "900 K": [701, 504, 311, 150]}, "c": {"300 K": [518, 324, 156, 61], "600 K": [643, 446, 259, 112], "900 K": [719, 522, 328, 165]}}, "conductivity_over_relaxation_time_1e18_per_ohm_m_s": {"300 K": [0.029, 0.28, 2.4, 16], "600 K": [0.021, 0.21, 2.0, 16], "900 K": [0.018, 0.18, 1.8, 16]}, "conductivity_over_relaxation_time_by_axis_1e18_per_ohm_m_s": {"a": {"300 K": [0.04, 0.39, 3.3, 22], "600 K": [0.029, 0.29, 2.7, 22], "900 K": [0.025, 0.25, 2.4, 21]}, "c": {"300 K": [0.006, 0.059, 0.54, 4.5], "600 K": [0.0051, 0.05, 0.49, 4.4], "900 K": [0.0047, 0.047, 0.46, 4.4]}}, "fermi_level_below_the_valence_band_top_eV": {"300 K": [-0.09, -0.02, 0.05, 0.21], "600 K": [-0.24, -0.12, 0.01, 0.2], "900 K": [-0.43, -0.25, -0.06, 0.18]}, "conductivity_mass_in_electron_masses": {"300 K": [0.98, 1.0, 1.2, 1.7], "600 K": [1.3, 1.3, 1.4, 1.8], "900 K": [1.5, 1.5, 1.6, 1.8]}, "seebeck_mass_in_electron_masses": {"300 K": [1.1, 1.1, 1.2, 1.9], "600 K": [1.4, 1.4, 1.5, 2.0], "900 K": [1.7, 1.7, 1.7, 2.1]}, "highest_power_factor_over_relaxation_time_1e10_W_per_m_K2_s": {"300 K": 5.2, "600 K": 19, "900 K": 36}, "doping_at_that_power_factor_per_cm3": {"300 K": 1e+21, "600 K": 1e+21, "900 K": 1e+21}, "seebeck_coefficient_at_that_power_factor_microvolt_per_K": {"300 K": 57, "600 K": 108, "900 K": 151}, "with_a_coefficient_of_at_least_100_microvolt_per_K": {"highest_power_factor_over_relaxation_time_1e10_W_per_m_K2_s": {"300 K": 5.2}, "doping_at_that_power_factor_per_cm3": {"300 K": 3e+20}, "seebeck_coefficient_at_that_power_factor_microvolt_per_K": {"300 K": 101}}, "gap_of_these_bands_eV": 2.74}, "ground_state": {"method": "r²SCAN", "program": "dft", "energy_above_hull_meV_per_atom": 86, "magnetic_order": "none"}, "notes_on_the_results": {"notes": ["The bands are r²SCAN's, corrected by a fit to HSE06's own levels at 60 k-points. Near the edges the fit misses a point that is left out of it by about 1 meV, on average.", "The bands have a gap of 2.74 eV, against a gap of 2.22 eV in r²SCAN with spin–orbit coupling.", "Within 0.3 eV of their top, the valence bands have maxima at Γ (one valley) and at Γ (one valley, 0.16 eV lower).", "The highest power factor is sought among the dopings of 10¹⁷ to 10²¹ per cm³ that give the coefficient the carriers' own sign, and leave the Fermi level within 0.5 eV of the gap. At 300, 600 and 900 K it is still rising at one of those limits. At 300 K its coefficient is under 100 μV/K in size, so the carriers' own conduction of heat would leave a poor thermoelectric."]}, "run_times": {"this_property": ["r²SCAN+SOC single point with band energies, 4 runs (4 atoms, 144 k-points): from 16 s (bands at 23 k-points) to 28 s (bands at 54 k-points) on 4 vCPUs (Intel Xeon), summing to 83 s.", "Gaussian-process model of a hybrid's correction to the bands, 3 runs: 1 to 2 s each on 4 vCPUs (AMD EPYC), summing to 4 s.", "HSE06+SOC single point with band energies, 2 runs (4 atoms, 75 k-points, light settings): 45 s (bands at 28 k-points) and 98 s (bands at 20 k-points) on 16 vCPUs.", "BoltzTraP2, band interpolation and Boltzmann transport (4 atoms, 12 bands, 108 irreducible k-points): 7 s on 4 vCPUs (AMD EPYC).", "BoltzTraP2, band interpolation and search for valleys (4 atoms, 12 bands, 108 irreducible k-points): 4 s on 4 vCPUs (AMD EPYC).", "Together these used 45 vCPU-minutes."]}}